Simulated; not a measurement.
{"formula": "Ba2NH", "space_group": "R-3m", "property": "point defect", "of": {"defect": "Fe on Ba's site"}, "method": {"name": "r²SCAN supercell at one k-point, searched from several starting structures in PBEsol, relaxed in VASP, given its energies by single points in our DFT code, corrected for its size, and set against HSE06's band edges", "program": "VASP 6.6.1 for the supercells' structures, with our DFT code for their energies, our DFT code for the band edges and the permittivity, our DFT code for the search for higher spins, and pydefect 0.10.1 for the correction", "known_error": "Twenty-nine levels of Ti to Cu, nearly all in tetrahedral semiconductors, were 0.2 eV from measured ones on average, but both in gaps of over 3.5 eV were 0.8 too high; formation energies were 0.5 eV off for Schottky and Frenkel pairs, nearly all in halides, and a like calculation of neutral oxygen vacancies was 0.8 eV off. All those tests but the oxygen vacancies' had VASP's energies for the supercells, and not our DFT code's. For those energies the cells weren't relaxed again in our DFT code, which would usually change the energies only slightly. A capture's relaxation and emission peak are more sensitive to that."}, "notes": ["Charges from +4 to −2 were calculated, in a supercell of 48 atoms whose images lie 10.8 Å apart. There, at one mean-value k-point, away from Γ, VASP relaxed 44 defect structures with PBEsol, and then, with r²SCAN, the best at each charge that the defect held. A relaxation stops, often at its first step in the second functional, once it is predicted to gain under 4 meV more in the first or 8 meV in the second, and that gain is counted. One that runs out of steps may have up to 50 meV left. The size correction (after Kumagai and Oba) uses a static permittivity of 15 to 105 by axis.", "The remaining notes are on the crystal's structure and ground state.", "A real form can lie above another if it is made at high pressure or temperature. DFT can also misrank two forms, as r²SCAN puts rutile above anatase, and hcp Co above bcc.", "The gap in r²SCAN is typically 20 to 30% too narrow, by our tests."], "caution": "Some of these results are doubtful; see the notes after them.", "values": {"host_band_gap_eV": 1.98, "stable_charges": null, "transition_levels": [{"charges": "+4/+3", "above_valence_band_eV": 0.94, "below_conduction_band_eV": 1.05}, {"charges": "+3/+1", "above_valence_band_eV": 1.18, "below_conduction_band_eV": 0.8}, {"charges": "+1/0", "above_valence_band_eV": null, "below_conduction_band_eV": null}], "formation_energy_with_fermi_level_at_valence_band_top_eV": {"+4": -3.1, "+3": -2.17, "+2": -0.31, "+1": 0.2, "0": null}, "formation_energy_with_fermi_level_in_mid_gap_eV": 0.81, "growth_for_these_energies": {"favours_the_defect": "most", "chemical_potentials_from_elements_at_0_K_eV": {"Fe": -0.21, "Ba": -0.11}, "in_equilibrium_with": ["solid BaH₂ from the Materials Project", "solid Ba₂N from the Materials Project", "solid Ba₃FeN₃ from the Materials Project"]}, "unpaired_electrons": {"+4": 2, "+3": 3, "+1": 3}, "capture_of_a_carrier": {"charge_before": 4, "captures": "electron", "zero_phonon_line_eV": 1.05, "relaxation_energy_eV": 0.56, "mean_phonon_energy_meV": 72, "huang_rhys_factor": 7.8, "classical_barrier_to_nonradiative_capture_eV": 0.11, "emission_peak_if_radiative_eV": null, "emission_width_at_300_K_eV": null}}, "structure": {"cell": {"a": 4.008, "c": 20.714}, "sites": [["Ba", "6c", 0, 0, 0.2609], ["N", "3a", 0, 0, 0], ["H", "3b", 0, 0, 0.5]], "relaxed_in": "r²SCAN", "starting_structure": "a measured one from the Crystallography Open Database"}, "ground_state": {"method": "r²SCAN", "program": "our DFT code", "energy_above_hull_meV_per_atom": 13, "magnetic_order": "none"}, "notes_on_the_results": {"notes": ["Aligned by the mean electrostatic potential, HSE06's valence-band top lies 0.47 eV below r²SCAN's, and its conduction-band bottom 0.20 eV above r²SCAN's, whose gap is 1.31 eV with the supercell's settings. Unless it is said below, a deep level stays put while those edges move, so its depth changes by that edge's shift.", "The formation energies and levels are from single points in our DFT code with r²SCAN, at the same k-point, on the structures that VASP relaxed: the perfect cell's and the defect's at charges of +4, +3, +2, +1, 0 and −2. The elements' energies are our DFT code's too, as the chemical potentials are. The structures, the spins, the orbitals that decide which states count, the band masses and the relaxation that follows a capture are VASP's. So are r²SCAN's own gap and band edges above.", "The level (+3/+1) takes more than one electron at once (negative U), and there the charge +2 lies 0.67 eV higher. The level (+1/0) isn't given: a further electron may well be held like the one before it, but this method can't show how deeply. It isn't known whether the defect can turn negative.", "At a charge of +1, with three unpaired electrons and 90% of the atoms' spin on one Fe, it has 3 N at 1.84 Å, where Ba had 3 N at 2.76 Å and 3 H at 3.03 Å (of which 3 H are now 4.21 Å away), and lies 1.2 Å off the site. At a charge of +3, with three unpaired electrons and 88% of the atoms' spin on one Fe, it has 1 H at 1.69 Å and 2 N at 1.79 to 1.82 Å, where Ba had 3 N at 2.76 Å and 3 H at 3.03 Å (of which 1 N is now 3.05 Å away and 2 H are now 3.29 to 4.26 Å away), and lies 0.9 Å off the site, and 2 H atoms have moved 3.5 to 4.5 Å off their sites, and two N have formed a bond of 1.29 Å. At a charge of +4, with two unpaired electrons and 78% of the atoms' spin on one Fe, it has 1 H at 1.70 Å and 2 N at 1.77 Å, where Ba had 3 N at 2.76 Å and 3 H at 3.03 Å (of which 1 N is now 2.97 Å away and 2 H are now 3.29 to 4.26 Å away), and lies 1.0 Å off the site, and 2 H atoms have moved 3.5 to 4.5 Å off their sites, and two N have formed a bond of 1.24 Å.", "At a charge of −2 it or the atoms near it can rearrange, but the best such structure that was found seems to miss being stable by 0.76 eV (which isn't settled) where it comes nearest: it has 3 N at 1.72 to 1.86 Å, where Ba had 3 N at 2.76 Å and 3 H at 3.03 Å (of which 3 H are now 4.00 to 4.36 Å away), and lies 1.2 Å off the site, and one N atom has moved 1.1 Å towards the defect's site.", "Where a closed shell's last filled and first empty orbitals lay close in energy and were at least partly localised, our DFT code relaxed it in r²SCAN both without spin and as a triplet. For the charge of +4, where they lay 0.93 eV apart, the triplet was then relaxed in VASP too, and there it lies 0.50 eV lower than the closed shell, and so takes its place. For the charge of 0, where they lay 0.37 eV apart, the triplet puts an electron into the conduction band, and so isn't counted as a state of the defect; its total energy is 0.72 eV lower than the closed shell's. With the true, wider gap the defect might hold such a triplet, so the spin at 0 is unsure in r²SCAN. For the charge of −2, where they lay 0.32 eV apart, the triplet puts an electron into the conduction band, and so isn't counted as a state of the defect; its total energy is 1.03 eV lower than the closed shell's. With the true, wider gap the defect might hold such a triplet, so the spin at −2 is unsure in r²SCAN. No state with opposed spins and no net moment was sought.", "For the charge of 0 and −2 the higher spin is passed over only for how its spread carriers are counted. With the true, wider gap the defect might hold them otherwise than in r²SCAN, and that spin might then be the lower. So the energy at a charge of 0 or −2 turns on that, and isn't settled. That leaves the list of stable charges and the level (+1/0) unsettled.", "At a charge of +4 the defect can capture an electron from the conduction-band bottom, which frees 1.05 eV. The atoms then move, and give 0.56 eV to phonons, so the emission peaks at 0.49 eV. Of that relaxation, 0.32 eV is the correction for the cell's size, mostly for the ions' polarisation beyond it. The motion and its forces are only those within the cell. By the forces that set off that motion, the phonons' mean energy is 72 meV, and so the Huang–Rhys factor is 7.8. That makes the band 0.47 eV wide at half its height in the cold, and 0.50 eV at 300 K. The two states' parabolas cross 0.11 eV up, which is the classical barrier to capture without light. Any error in HSE06's gap passes into these energies. Stiff modes rule the phonons' mean energy, so the Huang–Rhys factor is a lower bound. This isn't the light of a transition within Fe's own d or f shells, which wasn't calculated. By these energies so much of what the capture frees goes to phonons that it would hardly give light, so its peak and width are only for information. In our tests in GaN, this method's emission peaks were 0.15 to 0.9 eV too low.", "Where Fe has a partly filled d or f shell, its levels are less sure, since r²SCAN misplaces such a shell. At a charge of 0 a state with two unpaired electrons lay lowest in PBEsol, but had some of its charge in a band. So the one that was kept, with no unpaired electrons, may be an excited state, and that charge more stable than it seems. At a charge of −2 a state with four unpaired electrons lay lowest in PBEsol, but had some of its charge in a band. So the one that was kept, with no unpaired electrons, may be an excited state, and that charge more stable than it seems.", "These further numbers aren't settled. By r²SCAN's own states, at +4, +3, +2, +1, 0 and −2, (+1/0) lies 0.64 eV inside the conduction band.", "These numbers aren't settled, and are only for information. The charges that came out stable are +4, +3, +1 and 0. With the Fermi level at the valence-band top, the formation energy came out at 2.18 eV or less at a charge of 0 and 6.90 eV at −2. A bound isn't a run's energy, but that of the next charge with a weakly bound carrier added.", "H₂ and N₂ are taken as no richer than at 1000 K and 1 bar, and all else is at 0 K. With the Fermi level less than 0.78 eV above the valence-band top its energy is below zero, so it would form until it had pushed the Fermi level back.", "No charge more positive than +4 was calculated, though it may reach one, so a level may be missing, and the formation energy too high. An electron that might trap itself beside it wasn't sought. Only the nearest neighbours are listed, so longer bonds may be left out.", "The remaining notes are on the crystal's structure and ground state.", "The crystal lies 13 meV per atom above another structure of this formula, one from OQMD in space group P-3m1."]}, "run_times": {"this_property": ["Our DFT code, r²SCAN single point, 2 runs (4 atoms): 6 s (108 k-points) and 7 s (400 k-points) on 4 vCPUs (AMD EPYC).", "Our DFT code, HSE06 single point with band energies (4 atoms, 196 k-points, bands at 5 k-points): 43 s on 16 vCPUs (AMD EPYC).", "Our DFT code, r²SCAN single point with band energies (4 atoms, 196 k-points, bands at 4 k-points): 6 s on 4 vCPUs (AMD EPYC).", "Our DFT code, r²SCAN DFPT Γ-point phonons, permittivity and Born charges with their ground state (4 atoms, 196 k-points, further k-points of its own for the field's response): 27 s on 4 vCPUs (AMD EPYC).", "Our DFT code, r²SCAN DFPT Γ-point phonons with their ground state (4 atoms, 784 k-points): 12 s on 16 vCPUs (AMD EPYC).", "pydefect, finite-size charge corrections, 55 runs: 2 to 4 s each on 4 vCPUs (AMD EPYC), summing to 2.1 min.", "Our DFT code, r²SCAN relaxation of a supercell's atoms, to compare its spins, 6 runs (48 atoms, 1 k-point): from 1.9 min (5 steps) to 12 min (spin-polarised, 7 steps) on 4 vCPUs (Intel Xeon), summing to 36 min.", "Our DFT code, r²SCAN single point, 7 runs (48 atoms, 1 k-point): from 19 s to 1.8 min (spin-polarised, charged cell) on 4 vCPUs (Intel Xeon), summing to 6.0 min.", "Its runs, timed or not, include those on the perfect crystal, and any on an element, but not those behind its hull of competing phases."]}}